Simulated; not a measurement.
{"subject": "GaP with O on 1.56% of the P sites (3.9×10²⁰ cm⁻³)", "series": ["Dopants on 1.56% of the P sites of GaP (3.9×10²⁰ cm⁻³)", "O on P in GaP"], "host": {"name": "GaP", "space_group": "F-43m", "conventional_vectors_ang": {"a": [5.452, 0.0, 0.0], "b": [0.0, 5.452, 0.0], "c": [0.0, 0.0, 5.452]}, "about": "Its lattice was relaxed beforehand in our DFT code, with r²SCAN.", "conduction_edge_at": "0.86 of the way from Γ to X", "valence_edge_at": "Γ"}, "cell": {"about": "One neutral dopant in a periodic cell with the undoped lattice, so the dopants form an ordered array, all of them substitutional, with no pairs, clusters or compensating defects. It doesn't show whether so much can be dissolved, or how much of it would be active in a real sample. In particular, one neutral dopant can't form a negative DX centre by taking another's electron.", "formula": "Ga64P63O", "nearest_dopants_apart_ang": 15.4, "vectors_ang": [[0.0, 10.904, 10.904], [10.904, 0.0, 10.904], [10.904, 10.904, 0.0]]}, "structure": {"method": "r²SCAN in VASP 6.6.1 (our patched build), on a k-mesh of 3×3×3, through Γ, with our own optimiser. PBEsol first relaxed 6 starts with no symmetry in a cell of 64 atoms: the dopant on its site, with its neighbours moved out or in, with a bond broken in either of two ways, and shaken. r²SCAN then relaxed the lowest few there, each with the symmetry that it nearly had, and the best once more with no symmetry and a bond stretched. The lowest, and up to three others that might be lower at this concentration, were then relaxed in this cell. A form with less symmetry is taken only if it's lower by about 0.03 eV. In r²SCAN, a dopant whose valence differs from the replaced atom's began with a moment, and unless one is given lost it, or was lower without it. A hybrid's own relaxation, which wasn't run, might trap a carrier that this leaves free.", "site": "P site, beside 4 Ga", "point_group": "-43m", "keeps_the_site's_symmetry": true, "dopant's_move_ang": 0.0, "bonds_ang": ["Ga 2.150", "Ga 2.150", "Ga 2.150", "Ga 2.150"], "the_replaced_atom's_bonds_ang": ["Ga 2.361", "Ga 2.361", "Ga 2.361", "Ga 2.361"], "atoms_near_the_dopant_ang": ["O 0.000 0.000 0.000", "Ga 1.241 1.241 -1.241", "Ga -1.241 -1.241 -1.241", "Ga 1.241 -1.241 1.241", "Ga -1.241 1.241 1.241", "P 2.683 2.683 0.002", "P -2.683 -2.683 0.003", "P 2.683 0.002 2.683", "P -0.002 -2.683 2.683", "P -2.683 0.002 -2.683", "P -0.002 2.683 -2.683", "P 0.002 2.683 2.683", "P -2.683 -0.002 2.683", "P -2.683 2.683 -0.002", "P 0.002 -2.683 -2.683", "P 2.683 -0.002 -2.683", "P 2.683 -2.683 -0.002"]}, "lattice_strain": {"method": "r²SCAN in VASP 6.6.1 (our patched build): the doped cell's stress, less the undoped cell's and corrected for the plane waves' cutoff and the forces left on its atoms, over the host's stiffness. This is the strain that would free the cell, to first order, averaged over the dopant's orientations. It includes the free carriers' own effect. The bands below are at the undoped lattice, and the gap's further change is the undoped host's under this strain, in r²SCAN.", "known_error": "Against measured lattices, for 17 dopants in Si, Ge, diamond, GaAs, GaSb and two oxides, the median error in the strain over the dopants' density was 0.25 Å³, or 9%, with every sign right, which passed our check. In those oxides, Nb's in SrTiO₃ was 1% too large, and Sn's in In₂O₃ 37% too small. It has no layered host.", "mean_linear_strain_percent": -0.198, "linear_strain_over_the_dopants'_density_ang3": -5.13, "gap's_further_change_eV": -0.01}, "bands": {"method": "Each method is a self-consistent run in VASP 6.6.1 (our patched build) on the structure above, with a Gaussian smearing of 0.08 eV and no spin–orbit coupling. Our own script unfolds its orbitals by projecting them on the host's Bloch states. A doped cell's band edge is where most of the weight of the host's edge state has gone, so the dopant's own states may lie in the gap beyond it. Where the dopant splits degenerate states, an edge or valley is the mean of those that fold onto one k-point of the cell. Changes are from the same cell with no dopant, and an edge's own shift is against the mean potential at the cores of the host's atoms beyond the dopant's neighbours. A share on an atom is that of the weight within all the atoms' spheres. Carriers count as free where over half of their orbital (or 35%, if that gives a whole number of them) lies on the host's few states nearest the edge, or nearly all on its nearest dozen, and the edge itself holds some. Two filled orbitals that share one such state evenly count as one. The plane waves reach 430 eV, with the PAW files Ga_d_GW, O_GW and P_GW. The array folds host states near the conduction edge onto each other, and the dopant's self-consistent potential mixes them. The scattering potential is the root-mean-square matrix element between those that first become nearly level, about 0.03 eV from the edge and 1.15 Å⁻¹ apart, times the cell's volume. Where a second band is nearly level at the same wavevector, the mean includes the element with it too, which may be zero by symmetry. In the Born approximation the rate of scattering between them goes as its square. It isn't a mobility, and says nothing of scattering between other states. It's left out where the dopant mixes them strongly with further levels. Levels are from the doped cell's valence edge, and their ranges are over the k-points that were run. The dopant's own are the states with over a quarter of their weight on it, within the energies that were looked at.", "known_error": "Which of a dopant's carriers are bound, and its own levels, weren't checked against measurements, and one dopant in a cell can't be a mixture of charge states. Mo on 6.25% of In₂O₃'s In sites has no free electrons here in HSE06, though measured Mo-doped films have 2 to 5×10²⁰ cm⁻³. In our tests on F in ZnO and Al in Si, a cutoff of 620 eV with finer grids moved the meta-GGAs' change of gap, Fermi level and mass by at most 1%. For Al in 54 atoms of Si, a finer k-mesh moved HSE06's by 3%, 1% and under 1%. The array's shape matters. For 147 dopants in two shapes of cell, scaled to one concentration, r²SCAN's change of gap differed by a median of 0.012 eV (28% of it), and for one in ten by over 0.04 eV, or more than its own size. ", "r²SCAN, a meta-GGA": {"k_mesh": "3×3×3, through Γ", "spin": "It was started with a moment, and lost it.", "outcome": "It gives no free carriers to the host's bands. The Fermi level lies in a partly filled band of the dopant's own making.", "undoped_gap_eV": 1.851, "gap_change_eV": 0.061, "conduction_edge": {"shift_eV": 0.028, "weight_kept_percent": 96, "on_the_dopant_percent": 0.1}, "valence_edge": {"shift_eV": -0.033, "weight_kept_percent": 96, "on_the_dopant_percent": 0.4}, "next_valleys": [{"band": "conduction", "at": "L", "from_the_edge_when_undoped_eV": 0.184, "change_eV": 0.001}, {"band": "conduction", "at": "Γ", "from_the_edge_when_undoped_eV": 0.486, "change_eV": 0.042}], "conduction_band_at_the_level_that_one_electron_for_each_dopant_would_reach": {"slope_over_the_undoped_band's": 0.95, "at_each_pair_of_k_points": [0.95, 0.95], "with_only_the_seven_nearest_put_down_to_the_array": 0.94, "with_the_array's_own_slowing": 0.92, "weight_kept_percent": 95, "on_the_dopant_percent": 0.3, "on_the_replaced_atom_when_undoped_percent": 0.6}, "scattering_potential_for_electrons_eV_ang3": 37.0, "impurity_bands_in_the_gap": [{"mean_eV": 1.23, "range_eV": [0.79, 1.36], "filled_percent": 50, "on_the_dopant_percent": 8, "on_its_neighbours_percent": 36, "can_hold_electrons": 2}], "energies_looked_at_eV": [-1.2, 3.6], "notes": ["It may also have a state with a moment, as another method does. Their energies weren't compared."]}, "TASK, a meta-GGA made for band gaps": {"k_mesh": "3×3×3, through Γ", "spin": "It was started with a moment, and the array's moments are all parallel. An edge's level is the two spins' mean.", "outcome": "It gives no free carriers.", "moment_bohr_magnetons": {"cell": 0.9, "in_the_dopant's_sphere": -0.01, "in_its_neighbours'": 0.28}, "undoped_gap_eV": 2.368, "gap_change_eV": 0.058, "conduction_edge": {"shift_eV": 0.024, "weight_kept_percent": 96, "on_the_dopant_percent": 0.2, "minority_spin_over_majority_eV": 0.022}, "valence_edge": {"shift_eV": -0.034, "weight_kept_percent": 96, "on_the_dopant_percent": 0.4, "minority_spin_over_majority_eV": 0.005}, "gap_between_the_cell's_filled_and_empty_bands_at_the_k_points_run_eV": -0.118, "next_valleys": [{"band": "conduction", "at": "L", "from_the_edge_when_undoped_eV": 0.232, "change_eV": 0.008}, {"band": "conduction", "at": "Γ", "from_the_edge_when_undoped_eV": 0.797, "change_eV": -0.03}], "conduction_band_at_the_level_that_one_electron_for_each_dopant_would_reach": {"slope_over_the_undoped_band's": 0.88, "at_each_pair_of_k_points": [0.88, 0.89], "with_only_the_seven_nearest_put_down_to_the_array": 0.89, "with_the_array's_own_slowing": 0.88, "weight_kept_percent": 90, "on_the_dopant_percent": 1.0, "mostly_in_its_shell": "p", "on_the_replaced_atom_when_undoped_percent": 0.6}, "scattering_potential_for_electrons_eV_ang3": 38.0, "impurity_bands_in_the_gap": [{"spin": "majority", "mean_eV": 1.45, "range_eV": [1.04, 1.57], "filled_percent": 95, "on_the_dopant_percent": 9, "on_its_neighbours_percent": 38, "can_hold_electrons": 1}, {"spin": "minority", "mean_eV": 1.86, "range_eV": [1.45, 1.99], "filled_percent": 5, "on_the_dopant_percent": 8, "on_its_neighbours_percent": 37, "can_hold_electrons": 1}], "energies_looked_at_eV": [-1.2, 4.0], "notes": ["The cell's own gap is negative, as its filled and empty bands overlap."]}, "LAK, a meta-GGA made for gaps and bonding": {"k_mesh": "3×3×3, through Γ", "spin": "It was started with a moment, and lost it.", "outcome": "It gives no free carriers to the host's bands. The Fermi level lies in a partly filled band of the dopant's own making.", "undoped_gap_eV": 2.251, "gap_change_eV": 0.058, "conduction_edge": {"shift_eV": 0.026, "weight_kept_percent": 97, "on_the_dopant_percent": 0.1}, "valence_edge": {"shift_eV": -0.031, "weight_kept_percent": 96, "on_the_dopant_percent": 0.4}, "next_valleys": [{"band": "conduction", "at": "L", "from_the_edge_when_undoped_eV": 0.229, "change_eV": 0.003}, {"band": "conduction", "at": "Γ", "from_the_edge_when_undoped_eV": 0.66, "change_eV": 0.009}], "conduction_band_at_the_level_that_one_electron_for_each_dopant_would_reach": {"slope_over_the_undoped_band's": 0.93, "at_each_pair_of_k_points": [0.93, 0.93], "with_only_the_seven_nearest_put_down_to_the_array": 0.92, "with_the_array's_own_slowing": 0.91, "weight_kept_percent": 94, "on_the_dopant_percent": 0.6, "mostly_in_its_shell": "p", "on_the_replaced_atom_when_undoped_percent": 0.6}, "scattering_potential_for_electrons_eV_ang3": 40.0, "impurity_bands_in_the_gap": [{"mean_eV": 1.54, "range_eV": [1.15, 1.65], "filled_percent": 50, "on_the_dopant_percent": 8, "on_its_neighbours_percent": 39, "can_hold_electrons": 2}], "energies_looked_at_eV": [-1.2, 3.9], "notes": ["It may also have a state with a moment, as another method does. Their energies weren't compared."]}, "no_result": {"HSE06": "It wasn't run in this cell."}, "agreement": "The methods agree on the number of free carriers. At the undoped lattice the gap widens in r²SCAN, TASK and LAK."}, "run_times": ["PBEsol relaxation of a doped cell in VASP, 6 runs (64 atoms): 218 to 569 s each on 8 vCPUs (AMD EPYC).", "r²SCAN relaxation of a doped cell in VASP, 4 runs (64 to 128 atoms): 1,297 to 5,207 s each on 32 vCPUs (AMD EPYC).", "r²SCAN bands of the doped cell in VASP, 2 runs (128 atoms): 3,161 to 5,391 s each on 32 vCPUs (AMD EPYC, Intel Xeon).", "r²SCAN bands of the undoped cell in VASP (128 atoms): 2,488 s on 32 vCPUs (Intel Xeon).", "TASK bands of the doped cell in VASP (128 atoms): 6,072 s on 32 vCPUs (AMD EPYC).", "TASK bands of the undoped cell in VASP (128 atoms): 4,173 s on 32 vCPUs (Intel Xeon).", "LAK bands of the doped cell in VASP (128 atoms): 3,921 s on 32 vCPUs (AMD EPYC).", "LAK bands of the undoped cell in VASP (128 atoms): 1,868 s on 32 vCPUs (AMD EPYC).", "r²SCAN stress of the doped cell in VASP (128 atoms): 12,601 s on 32 vCPUs (AMD EPYC).", "r²SCAN stress of the undoped cell in VASP (128 atoms): 3,200 s on 32 vCPUs (Intel Xeon)."]}